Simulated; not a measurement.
{"formula": "BaMn(BO3)2", "space_group": "R-3", "property": "effective masses", "method": {"name": "r²SCAN+U without spin–orbit coupling or phonons, as the bare bands' conductivity masses, averaged over each edge's carriers at 300 K", "program": "The DFT code and BoltzTraP2 26.3.1"}, "notes": ["A carrier's mass is the harmonic mean over directions.", "The distance to the next band is the least at one k-point, among the states within 0.1 eV of the edge.", "The moments are held in their order, which a real crystal may have lost at 300 K. Another order, even of nearly the same energy, can halve or double a heavy mass.", "Values are capped at 50 mₑ. A heavier mass is only rough, and the interpolation's noise can make it far too light.", "These masses can depend strongly on the U, and with the same U two codes differed by a quarter in one of our tests. Real carriers in such a crystal may hop as small polarons, which are left out.", "The remaining notes are on the crystal's structure and ground state.", "In our tests on oxides, the gap in r²SCAN with a U missed measured ones by 0.5 eV on average, and was about as often too wide as too narrow.", "r²SCAN+U can choose the wrong magnetic order, or give one to a crystal that really has none."], "caution": "Some of these results are doubtful; see the notes after them.", "values": {"electron_mass_mₑ": 3.5, "electron_masses_by_direction_mₑ": {"in the ab plane": 2.4, "along c": "over 50"}, "electron_density_of_states_mass_mₑ": 8.5, "effective_density_of_conduction_states_at_300_K_per_cm3": 6.2e+20, "distance_to_the_next_conduction_band_of_its_spin_eV": 0.34, "hole_mass_mₑ": 4.6, "hole_masses_by_direction_mₑ": {"in the ab plane": 4.8, "along c": 4.3}, "hole_density_of_states_mass_mₑ": 5.5, "effective_density_of_valence_states_at_300_K_per_cm3": 3.2e+20, "distance_to_the_next_valence_band_of_its_spin_eV": 0.01}, "structure": {"cell": {"a": 4.866, "c": 17.244}, "sites": [["Ba", "3a", 0, 0, 0], ["Mn", "3b", 0, 0, 0.5], ["B", "6c", 0, 0, 0.225], ["O", "18f", 0.0217, 0.4296, 0.8975]], "relaxed_in": "r²SCAN+U (U = 1.7 eV on Mn)", "starting_structure": "a calculated one from the Alexandria database"}, "ground_state": {"method": "r²SCAN+U", "program": "dft", "energy_above_hull_meV_per_atom": 21, "magnetic_order": "antiferromagnetic", "kind_of_order_is_decided_in_this_method": false}, "notes_on_the_results": {"notes": ["Electrons: 2.36 mₑ in the ab plane and 2200 along c, with a harmonic mean of 3.54. Their density-of-states mass, with all bands and valleys, is 8.49 mₑ. At the edge's own wavevector, the next band of its spin lies 0.66 eV higher. Among the states within 0.1 eV of the edge, that vertical distance falls to about 0.34 eV.", "The magnetic cell is twice as large as the crystal's primitive cell. That folds the bands, so the next band can be the same one, brought from another wavevector.", "The remaining notes are on the crystal's structure and ground state.", "The magnetic order is undecided, since the lowest states are too close to rank with confidence.", "The gap depends on the order: in r²SCAN+U and on the same k-points, another state, with a net moment of 3.0 μB per formula unit, has a gap that is 0.08 eV narrower."], "on_the_method": {"known_error": "We have no test on magnets or on bands as narrow as its electrons' and holes', whose masses depend strongly on the functional and the U, and whose real carriers often hop as small polarons."}}, "run_times": {"this_property": ["r²SCAN+U single point with band energies, 5 runs (20 atoms, 200 k-points, spin-polarised): from 16 s (bands at 56 k-points) to 60 s (bands at 320 k-points) on 16 vCPUs (AMD EPYC), summing to 3.1 min.", "BoltzTraP2, band interpolation and Boltzmann transport (20 atoms, 12 bands, 398 irreducible k-points): 10 s on 4 vCPUs (Intel Xeon).", "Together these used 50 vCPU-minutes."]}}